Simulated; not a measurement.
{"formula": "LaSiBO5", "space_group": "P3_1", "property": "pair of antisites", "of": {"defect": "B and Si on each other's sites", "charge": 0}, "method": {"name": "r²SCAN supercell, relaxed in a fixed cell", "program": "dft", "known_error": "It wasn't checked against measurement; in our tests larger cells changed it by up to 0.52 eV, and may change it by more where the two atoms aren't neighbours or leave their sites."}, "notes": ["Two nearby atoms of unlike elements, from among B, La and Si, were exchanged in a supercell of 72 atoms that repeats every 9.6 Å, and all atoms were relaxed in the fixed cell.", "Only the neutral defect was calculated, though in a crystal with a gap a charged one may cost less.", "The remaining notes are on the crystal's structure and ground state.", "The gap in r²SCAN is typically 20 to 30% too narrow, by our tests."], "caution": "The crystal's structure or ground state is in some doubt; see the notes after the results.", "structure": {"cell": {"a": 6.89, "c": 6.738}, "sites": [["La", "3a", -0.0008, 0.4093, 0], ["Si", "3a", -0.002, 0.4135, 0.5016], ["B", "3a", 0.1011, 0.1133, 0.3123], ["O", "3a", -0.0513, 0.9476, 0.4518], ["O", "3a", 0.1348, 0.6068, 0.6611], ["O", "3a", 0.1532, 0.3465, 0.361], ["O", "3a", 0.3324, 0.1414, 0.3137], ["O", "3a", 0.5458, 0.3987, 0.6716]], "relaxed_in": "r²SCAN", "starting_structure": "a measured one from the Crystallography Open Database"}, "values": {"energy_to_exchange_two_nearby_atoms_eV": 1.49}, "ground_state": {"method": "r²SCAN", "program": "dft", "energy_above_hull_meV_per_atom": 0, "magnetic_order": "none"}, "notes_on_the_results": {"notes": ["The cheapest pair that stays exchanged is B–Si (2.81 Å), whose exchange takes 1.49 eV.", "The mean distance to the atoms that were nearest to each site goes from 1.47 to 1.61 Å with Si on B's site (4 O) and from 1.63 to 1.51 Å with B on Si's site (4 O, which end at 1.42 to 1.61 Å).", "The crystal's gap in r²SCAN is 5.19 eV, and the swap leaves no level deep in it, and no free electrons or holes. Its empty levels lie down to about 0.1 eV under the conduction band, and its filled levels lie up to about 0.2 eV above the valence band.", "A learned potential (PET-OMat) gave DFT its first guess, and found no other low minimum by pushing the atoms around this pair, leaving aside any in which it goes back. B–La (3.24 Å) doesn't count, since on relaxing one of the two atoms goes back to its own site. Further pairs were relaxed only with that potential, which puts La–Si (3.75 Å), La–Si (3.77 Å), B–La (3.53 Å) and 5 more higher, though it can misrank them.", "The remaining notes are on the crystal's structure and ground state.", "The crystal's relaxation moved far from the starting structure."]}, "run_times": {"this_property": ["The learned potential PET-OMat, relaxations of a supercell with an antisite pair (72 atoms, 10 defect positions): 2.2 min on 16 vCPUs (AMD EPYC).", "r²SCAN relaxation in a fixed cell, 3 runs (72 atoms, 9 k-points): from 18 s (5 steps) to 89 s (21 steps) on 16 vCPUs (AMD EPYC), summing to 2.2 min.", "r²SCAN single point, 5 runs (72 atoms): from 23 s (9 k-points, spin-polarised) to 33 s (3×3×3 k-mesh) on 16 vCPUs (AMD EPYC), summing to 2.3 min.", "r²SCAN single point (24 atoms, 81 k-points): 17 s on 4 vCPUs (AMD EPYC).", "r²SCAN single point (24 atoms, 3×3×3 k-mesh): 14 s on 4 vCPUs (Intel Xeon Platinum 8488C).", "Together these used 1.8 vCPU-hours.", "Its runs, timed or not, include those on the perfect crystal."]}}